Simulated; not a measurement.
{"formula": "BaInTe2", "space_group": "P2_1/c", "property": "relaxed structure and formation energy", "method": {"name": "r²SCAN+rVV10", "program": "dft"}, "notes": ["A learned potential took the relaxation's first steps, and DFT finished it. No distortion of lower symmetry was looked for, except any that an order of spins or orbitals brings, so the crystal may be unstable against one.", "The values with spin–orbit coupling rest on a further run, with no atom moved. All the others leave it out.", "The hull is built from a list of measured and predicted phases of these elements, in the same method. Most of those were relaxed by a learned potential and then loosely by DFT, which in a few left the potential's cell as it was.", "A label such as Te1 counts that element's sites, in the structure's order.", "The formation energy is relative to bcc Ba, fcc In and trigonal Te.", "Our list of phases has no other structure of this formula, so none was compared."], "caution": "Some of these results are doubtful; see the notes after them.", "values": {"formation_energy_eV_per_atom": -1.142, "energy_above_hull_meV_per_atom": 134, "cohesive_energy_eV_per_atom": 3.61, "band_gap_eV": 0.0, "states_at_fermi_level_per_eV_per_atom": 0.11, "unenhanced_sommerfeld_coefficient_mJ_per_K2_per_mol_of_atoms": 0.26, "density_g_per_cm3": 5.22, "volume_Å3_per_atom": 40.31, "magnetic_order": "none", "formation_energy_with_spin_orbit_eV_per_atom": -1.137, "band_gap_with_spin_orbit_eV": 0.0, "states_at_fermi_level_with_spin_orbit_per_eV_per_atom": 0.11, "dimensions_of_bonding": 3, "is_polar": false, "nearest_neighbours_Å": {"In–Te": 2.93, "Ba–Te": 3.45}, "neighbours": {"Ba": "6 Te at 3.45 to 3.52 Å [BaTe₆ octahedron, angles 77 to 106°]", "In": "4 Te at 2.93 to 3.05 Å [InTe₄, with angles of 94 to 140°]", "Te1": "2 In at 2.93 and 3.02 Å (95° apart) and 3 Ba (1 at 3.48, 1 at 3.51 and 1 at 3.52 Å)", "Te2": "2 In at 2.96 and 3.05 Å (164° apart) and 3 Ba (1 at 3.45, 1 at 3.48 and 1 at 3.50 Å)"}, "lowest_mixture_of_other_formulas": [{"formula": "BaTe", "space_group": "Fm-3m", "share_of_atoms": 0.5, "formation_energy_eV_per_atom": -2.114, "structure_is_from": "the Materials Project"}, {"formula": "InTe", "space_group": "R3m", "share_of_atoms": 0.5, "formation_energy_eV_per_atom": -0.439, "structure_is_by_analogy": true}], "energy_above_that_mixture_meV_per_atom": 134}, "structure": {"cell": {"a": 8.396, "b": 9.925, "c": 8.314, "beta": 111.42}, "sites": [["Ba", "4e", 0.2426, 0.1194, 0.5031], ["In", "4e", 0.3016, 0.6768, 0.6114], ["Te", "4e", 0.0614, 0.6853, 0.8072], ["Te", "4e", 0.4622, 0.1005, 0.2174]], "relaxed_in": "r²SCAN+rVV10", "before_relaxation": {"source": "a calculated one from the Alexandria database", "space_group": "P2_1/c", "cell": {"a": 8.643, "b": 9.932, "c": 8.675, "beta": 112.23}, "sites": [["Ba", "4e", 0.2436, 0.1253, 0.494], ["In", "4e", 0.2944, 0.6848, 0.6392], ["Te", "4e", 0.0585, 0.6896, 0.8281], ["Te", "4e", 0.4607, 0.0927, 0.2225]]}}, "notes_on_the_results": {"notes": ["The states at the Fermi level are averaged over about 0.1 eV. Its bands overlap so little that this average may be what gives it most of them, so they and the Sommerfeld coefficient are only rough.", "Through its 6 Te, Ba shares edges with 4 Ba and 4 In, and corners with 4 Ba (Ba–Te–Ba 154 to 165°) and 4 In. Through its 4 Te, In shares edges with 4 Ba, and corners with 4 Ba and 4 In (In–Te–In 95 to 164°).", "No moments survive from a start with parallel spins.", "It has no gap, as the valence and conduction bands overlap, by at least 0.20 eV.", "With spin–orbit coupling it has no gap, as the valence and conduction bands overlap by at least 0.19 eV. Without it there is none, as they overlap by at least 0.20 eV. The two overlaps come from different k-points, so a change in them needn't all be the coupling's.", "Its bands, in r²SCAN+rVV10, touch or overlap only slightly, and that functional can close a real gap."], "on_the_method": {"known_error": "On compounds with a large volume per atom in our tests, it missed measured formation enthalpies by 0.06 eV per atom and volumes by 1.7% on average. Its competing phases and elements may have used any of our builds. Put on one zero, their energies agreed within 0.13 meV per atom in nine of ten, but about one magnetic run in fifty ended in another state."}}, "run_times": {"relaxation_and_ground_state": ["The learned potential PET-MAD, first guess at the structure, which DFT may not use (16 atoms): 19 s on 4 vCPUs (AMD EPYC).", "r²SCAN+rVV10 single point, 2 runs (16 atoms, spin-polarised): 11 s (16 k-points) and 12 s (20 k-points, light settings) on 16 vCPUs (AMD EPYC).", "r²SCAN+rVV10 single point (16 atoms, 20 k-points, light settings): 17 s on 4 vCPUs (AMD EPYC).", "r²SCAN+rVV10 relaxation, 3 runs (16 atoms): from 29 s (36 k-points, 10 steps) to 65 s (144 k-points, 6 steps) on 16 vCPUs (AMD EPYC), summing to 2.0 min.", "r²SCAN+rVV10 single point with band energies, 3 runs (16 atoms, 72 k-points): from 22 s (bands at 43 k-points) to 46 s (bands at 146 k-points) on 16 vCPUs (AMD EPYC), summing to 94 s.", "r²SCAN+rVV10 single point with density of states (16 atoms, 36 k-points, 288-point k-mesh for the density of states): 21 s on 16 vCPUs (AMD EPYC).", "r²SCAN+rVV10+SOC single point with density of states (16 atoms, 36 k-points, 288-point k-mesh for the density of states): 15 min on 16 vCPUs (AMD EPYC).", "r²SCAN+rVV10+SOC single point with band energies (16 atoms, 36 k-points, bands at 15 k-points): 36 s on 16 vCPUs (AMD EPYC).", "Together these used 5.2 vCPU-hours."]}}